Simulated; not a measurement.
{"formula": "BaGa2Ge2O8", "space_group": "P2_1/c", "property": "effective masses", "method": {"name": "r²SCAN without spin–orbit coupling or phonons, as the bare bands' conductivity masses, averaged over each edge's carriers at 300 K", "program": "The DFT code and BoltzTraP2 26.3.1", "known_error": "We have no test on bands as narrow as its holes', whose masses depend strongly on the functional, and whose real carriers often hop as small polarons, while in our tests the electrons' masses of 12 semiconductors were 8% off HSE06's."}, "notes": ["A carrier's mass is the harmonic mean over directions.", "The distance to the next band is the least at one k-point, among the states within 0.1 eV of the edge.", "A density-of-states mass gives the effective density of states at 300 K, and can lie under the conductivity mass where a band isn't parabolic.", "The remaining notes are on the crystal's structure and ground state.", "The gap in r²SCAN is typically 20 to 30% too narrow, by our tests."], "values": {"electron_mass_mₑ": 0.43, "electron_masses_by_direction_mₑ": {"along b": 0.42, "across that direction": 0.44}, "electron_density_of_states_mass_mₑ": 0.42, "effective_density_of_conduction_states_at_300_K_per_cm3": 6.9e+18, "conduction_bottom_at": "Γ", "distance_to_the_next_conduction_band_eV": 1.6, "hole_mass_mₑ": 17, "hole_masses_by_direction_mₑ": {"at 8° from c": 9.5, "along b": 23, "at 8° from the normal to the bc plane": 39}, "hole_density_of_states_mass_mₑ": 12, "effective_density_of_valence_states_at_300_K_per_cm3": 1e+21, "valence_top_at": "Γ", "distance_to_the_next_valence_band_eV": 0.0}, "structure": {"cell": {"a": 8.794, "b": 9.954, "c": 9.372, "beta": 90.32}, "sites": [["Ba", "4e", 0.2499, 0.0879, 0.1087], ["Ga", "4e", 0.0712, 0.6919, 0.0615], ["Ga", "4e", 0.4328, 0.0798, 0.7288], ["Ge", "4e", 0.0628, 0.0835, 0.7355], ["Ge", "4e", 0.4386, 0.6961, 0.065], ["O", "4e", 0.006, 0.0771, 0.3027], ["O", "4e", 0.0587, 0.6336, 0.6257], ["O", "4e", 0.0629, 0.1916, 0.5898], ["O", "4e", 0.2447, 0.0879, 0.8137], ["O", "4e", 0.2609, 0.6433, 0.0065], ["O", "4e", 0.4297, 0.1906, 0.5746], ["O", "4e", 0.4411, 0.6363, 0.624], ["O", "4e", 0.4928, 0.0896, 0.2992]], "relaxed_in": "r²SCAN", "starting_structure": "a measured one from the Crystallography Open Database"}, "ground_state": {"method": "r²SCAN", "program": "dft", "energy_above_hull_meV_per_atom": 0, "magnetic_order": "none"}, "notes_on_the_results": {"notes": ["The remaining notes are on the crystal's structure and ground state.", "An estimate puts this formula's other structure higher. It rests on a stored DFT result in the DFT code's r²SCAN+rVV10, shifted by a fit to the scale of the DFT code's r²SCAN. Only the shift depends on a structure that a learned potential relaxed."]}, "run_times": {"this_property": ["r²SCAN single point with band energies, 6 runs (52 atoms, 16 k-points): from 31 s (bands at 26 k-points) to 2.4 min (bands at 320 k-points) on 16 vCPUs (AMD EPYC), summing to 9.7 min.", "BoltzTraP2, band interpolation and Boltzmann transport (52 atoms, 19 bands, 366 irreducible k-points): 8 s on 4 vCPUs (AMD EPYC).", "Together these used 2.6 vCPU-hours."]}}